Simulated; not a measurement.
{"formula": "CuInF5", "space_group": "C2/c", "property": "relaxed structure and formation energy", "method": {"name": "r²SCAN", "program": "dft", "known_error": "On oxides and halides in our tests, it missed measured formation enthalpies by 0.07 eV per atom and volumes by 1% on average. Its competing phases and elements may have used any of our builds. Put on one zero, their energies agreed within 0.13 meV per atom in nine of ten, but about one magnetic run in fifty ended in another state."}, "notes": ["A learned potential took the relaxation's first steps, and DFT finished it. No distortion of lower symmetry was looked for, except any that an order of spins or orbitals brings, so the crystal may be unstable against one.", "The hull is built from a list of measured and predicted phases of these elements, in the same method. Most of those were relaxed by a learned potential and then loosely by DFT, which in a few left the potential's cell as it was.", "In our tests the cohesive energies of 22 transition metals missed by 0.4 eV per atom on average, and a compound carries its elements' errors in proportion.", "A label such as F1 counts that element's sites, in the structure's order.", "The formation energy is relative to fcc Cu, tetragonal In and F₂ molecules.", "Our list of phases has no other structure of this formula, so none was compared.", "Its gap is called direct or indirect in the zone of the magnetic cell, which is twice as large as the crystal's primitive cell and folds its bands.", "r²SCAN can choose the wrong magnetic order, or give one to a crystal that really has none."], "caution": "Some of these results are doubtful; see the notes after them.", "values": {"formation_energy_eV_per_atom": -2.355, "energy_above_hull_meV_per_atom": 33, "cohesive_energy_eV_per_atom": 3.88, "band_gap_eV": 1.55, "gap_is_direct": false, "least_direct_gap_eV": 1.63, "density_g_per_cm3": 4.86, "volume_Å3_per_atom": 13.35, "magnetic_order": "antiferromagnetic", "kind_of_order_is_decided_in_this_method": true, "net_moment_μB_per_formula_unit": 0.0, "dimensions_of_bonding": 3, "is_polar": false, "nearest_neighbours_Å": {"Cu–F": 1.88, "In–F": 2.05}, "neighbours": {"Cu": "6 F (2 at 1.88, 2 at 1.92 and 2 at 2.33 Å)", "In": "7 F at 2.05 to 2.24 Å [InF₇ pentagonal bipyramid]", "F1": "2 Cu at 1.92 Å (127° apart) and 1 In at 2.24 Å", "F2": "2 In at 2.13 and 2.20 Å and 1 Cu at 2.33 Å", "F3": "1 Cu at 1.88 Å and 1 In at 2.05 Å (Cu–F–In 166°)"}, "shortest_distances_of_other_pairs_Å": {"Cu–Cu": 3.44, "In–In": 3.54, "Cu–In": 3.54}, "lowest_mixture_of_other_formulas": [{"formula": "InF3", "space_group": "R-3c", "share_of_atoms": 0.571, "formation_energy_eV_per_atom": -2.804, "structure_is_from": "the Materials Project"}, {"formula": "CuF2", "space_group": "P2_1/c", "share_of_atoms": 0.429, "formation_energy_eV_per_atom": -1.833, "structure_is_from": "the Materials Project"}], "energy_above_that_mixture_meV_per_atom": 33}, "structure": {"cell": {"a": 8.337, "b": 6.993, "c": 6.89, "beta": 111.5}, "sites": [["Cu", "4a", 0, 0, 0], ["In", "4e", 0, 0.4427, 0.25], ["F", "4e", 0, 0.1229, 0.25], ["F", "8f", 0.0209, 0.3291, 0.9631], ["F", "8f", 0.2352, 0.0571, 0.6347]], "relaxed_in": "r²SCAN", "before_relaxation": {"source": "a calculated one from the Alexandria database", "space_group": "C2/c", "cell": {"a": 8.431, "b": 7.187, "c": 6.953, "beta": 111.35}, "sites": [["Cu", "4a", 0, 0, 0], ["In", "4e", 0, 0.4437, 0.25], ["F", "4e", 0, 0.1221, 0.25], ["F", "8f", 0.0203, 0.3308, 0.9639], ["F", "8f", 0.2347, 0.0585, 0.6363]]}}, "notes_on_the_results": {"notes": ["Through its 6 F, Cu shares edges with 2 In, and corners with 2 Cu (Cu–F–Cu 127°) and 4 In. Through its 7 F, In shares edges with 2 Cu and 2 In, and corners with 4 Cu.", "Without a U, the gap in r²SCAN of a compound with moments on an open d shell can be several times too narrow."]}, "run_times": {"relaxation_and_ground_state": ["The learned potential PET-MAD, first guess at the structure, which DFT may not use (14 atoms): 11 s on 4 vCPUs (Intel Xeon).", "r²SCAN single point, 5 runs (14 atoms): from 9 s (48 k-points, light settings) to 16 s (48 k-points, spin-polarised, light settings) on 4 vCPUs (AMD EPYC), summing to 67 s.", "r²SCAN single point, 8 runs (spin-polarised): from 8 s (28 atoms, 24 k-points, light settings) to 19 s (28 atoms, 120 k-points) on 16 vCPUs (AMD EPYC), summing to 1.9 min.", "r²SCAN relaxation (14 atoms, 147 k-points, spin-polarised, 6 steps): 16 s on 16 vCPUs (AMD EPYC).", "r²SCAN single point with band energies, 3 runs (28 atoms, 120 k-points, spin-polarised): from 23 s (bands at 10 k-points) to 42 s (bands at 85 k-points) on 16 vCPUs (AMD EPYC), summing to 92 s.", "Together these used 64 vCPU-minutes."]}}